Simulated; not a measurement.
{"formula": "Ba6Au2Zn", "space_group": "Fmmm", "property": "optical response and colour of a metal", "method": {"name": "r²SCAN+rVV10", "program": "dft", "known_error": "In our tests on 21 metals, its reflectance near 633 nm missed the measured one by 4 percentage points in the median, but by 19 to 28 in copper, TiN and AuAl₂, and in an earlier test by 38 in VN."}, "notes": ["The spectrum is that of independent particles, without local fields or spin–orbit coupling. The free electrons' damping isn't calculated, but taken as 0.1 eV. The transitions between bands are smeared by 0.1 eV, and their lifetimes, which would smooth peaks and dips, are left out.", "A reflectance is a flat surface's at normal incidence, and the colour is that of its mirror reflection in daylight. They and ε are means over polarisations. The film is free-standing and has that mean ε, and the sunlight is AM1.5G. The sphere is far smaller than the wavelength, and a value for a range is a mean over photon energy. The dip is the lowest clear local minimum from 390 to 750 nm, and its place is only rough.", "r²SCAN+rVV10 puts the filled d bands of Au too high, so any transitions from them begin too low, in a true metal by some tenths of an eV. Local fields would change ε most for light polarised perpendicular to its layers.", "The lowest plasmon is taken as the first energy at which ε₁ rises through zero with an ε₂ under 2, or under 5 if that zero is sharp. The strongest peak of energy loss can lie far higher."], "structure": {"cell": {"a": 5.713, "b": 15.089, "c": 17.162}, "sites": [["Ba", "8h", 0, 0.3738, 0], ["Ba", "16m", 0, 0.1229, 0.1693], ["Au", "8i", 0, 0, 0.3382], ["Zn", "4a", 0, 0, 0]], "relaxed_in": "r²SCAN+rVV10", "starting_structure": "a calculated one from the Alexandria database"}, "values": {"unscreened_plasma_energy_of_free_electrons_eV": 3.22, "least_unscreened_plasma_energy_over_polarisations_eV": 3.05, "polarisation_of_plasmon_and_onset": "along a", "lowest_plasmon_eV": 7.99, "interband_onset_eV": null, "reflectance_percent": {"450 nm": 37, "550 nm": 48, "633 nm": 57, "650 nm": 58}, "permittivity_at_633_nm": {"ε1": -5.2, "ε2": 8.1}, "dip_in_reflectance": {"wavelength_nm": 460, "reflectance_percent": 37}, "interband_ε2": {"0.5 eV": 17, "0.75 eV": 21, "1 eV": 26, "1.25 eV": 26, "1.5 eV": 16, "2 eV": 7.7, "3 eV": 5.6, "5 eV": 3.5}, "plasmonic_quality_−ε1/ε2_at_633_nm": 0.64, "colour_CIELAB": {"L*": 76, "a*": 0, "b*": 10, "C*": 10}, "sunlight_absorbed_by_an_opaque_piece_percent": 44, "daylight_through_a_10_nm_film_percent": 49, "width_of_hyperbolic_range_eV": 0.0, "absorption_of_a_small_sphere_in_water_um2_per_um3": {"400 to 700 nm": 39, "700 to 1350 nm": 7.4}, "mean_interband_ε2_from_800_to_2500_nm": 22}, "ground_state": {"method": "r²SCAN+rVV10", "program": "dft", "energy_above_hull_meV_per_atom": 0, "magnetic_order": "none"}, "notes_on_the_results": {"notes": ["The free electrons' plasma energy is 3.22 eV (3.5 along a, 3.0 along b and 3.1 along c). The plasmon is given for light polarised along a, where the crystal conducts best. That polarisation's ε₁ first rises through zero at 0.86 eV, but with an ε₂ of 25 that is too damped to count as a plasmon. The lowest zero that is sharp, or has little loss, is the plasmon at 7.99 eV. By axis, the lowest plasmons are: 7.99 eV (a zero at 0.86 eV is too damped) along a, 3.46 eV (a zero at 0.66 eV is too damped) along b and 3.58 eV (a zero at 0.83 eV is too damped) along c.", "Up to 8 eV, the mean ε₂ of the transitions between bands has local peaks of 27 at 1.1 eV and 4.9 at 4.2 eV. For light polarised along a, the ε₂ of the transitions between bands is already over 1 at 0.3 eV, the lowest energy that is looked at, so no onset is given. A clear window, in which it stays under 1 just above the plasmon, is looked for only where the plasmon lies under 5 eV.", "At 633 nm, depending on the polarisation, it reflects 55% along a, 59% along b and 57% along c, a contrast of 4 points.", "Between 0.5 and 5 eV, a small sphere of it in water absorbs with its most prominent peak at 3.27 eV, where its cross-section for each volume is 85 μm² per μm³ and ε is −2.4 + 3.0i for the polarisation that absorbs most. The sphere's plasmon needs ε₁ near −3.5 and a small ε₂.", "From 4.16 eV to 4.68 eV, ε₁ is negative for one polarisation and positive for another, and that is the widest of several such stretches. But to count as hyperbolic it has to be larger in size than ε₂ in both, and no such range is 0.05 eV wide. Within that stretch it comes nearest at 4.52 eV, where ε is −0.37 + 4.0i along a, 1.0 + 5.4i along b and −0.60 + 3.9i along c."]}, "run_times": {"this_property": ["r²SCAN+rVV10 single point with independent-particle optics (9 atoms, 192 k-points, 184 bands, k·p interpolation between the k-points): 2.2 min on 4 vCPUs (AMD EPYC)."]}}